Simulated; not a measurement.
{"formula": "Fr2Sb3", "space_group": "Fmmm", "property": "electric field gradients and quadrupole couplings", "method": {"name": "r²SCAN+rVV10", "program": "dft", "known_error": "In our tests on 74 crystals, 83 quadrupole couplings of various elements lay typically 10% from the measured ones, and within 25% four times in five, though small ones can be far off."}, "notes": ["The gradients are for atoms at rest. Vzz is the tensor's principal value of largest size. A coupling is the size of eQVzz/h, for the isotope's tabulated quadrupole moment Q (Stone, IAEA, INDC(NDS)-0833, 2021). A site's number counts its element's sites in the structure's order.", "Spin–orbit coupling is left out, which can move the gradients at and beside Sb. In our tests it moved some heavy elements' by next to nothing, and Bi's in Bi₂Se₃ by over half.", "We haven't compared a gradient at Fr1 and Fr2 with measurement, so the known error doesn't cover it.", "The remaining notes are on the crystal's structure and ground state.", "Nearly all the compounds of Fr from which the hull is built are copies of like elements' compounds, so a missing competing phase is likelier than usual."], "caution": "The crystal's structure or ground state is in some doubt; see the notes after the results.", "structure": {"cell": {"a": 10.039, "b": 11.628, "c": 16.897}, "sites": [["Fr", "8f", 0.25, 0.25, 0.25], ["Fr", "8h", 0, 0.2436, 0], ["Sb", "8i", 0, 0, 0.3353], ["Sb", "16n", 0.2393, 0, 0.4179]], "relaxed_in": "r²SCAN+rVV10", "starting_structure": "a guess, made by putting other elements into another crystal's structure, with its cell estimated from like compounds, by learned potentials and a fit to DFT's volumes"}, "values": {"sites": {"Fr1": {"Vzz_1e21_V_per_m2": 11.2, "asymmetry": 0.4}, "Fr2": {"Vzz_1e21_V_per_m2": 13.1, "asymmetry": 0.23}, "Sb1": {"Vzz_1e21_V_per_m2": -28.4, "asymmetry": 0.52, "Vzz_axis": "along b", "isotope": "121Sb", "quadrupole_coupling_size_MHz": 373, "highest_NQR_line_MHz": 107}, "Sb2": {"Vzz_1e21_V_per_m2": -29.1, "asymmetry": 0.52, "Vzz_axis": "along b", "isotope": "121Sb", "quadrupole_coupling_size_MHz": 382, "highest_NQR_line_MHz": 109}}}, "ground_state": {"method": "r²SCAN+rVV10", "program": "dft", "energy_above_hull_meV_per_atom": 18, "magnetic_order": "none"}, "notes_on_the_results": {"notes": ["By Löwdin's projections, Sb1's p orbital along the axis of Vzz holds 1.53 electrons, and the two across it 1.07 each on average; Sb2's p orbital along the axis of Vzz holds 1.53 electrons, and the two across it 1.07 each on average. These counts move charge from anions to cations, so they compare only between sites with like neighbours, and to about 0.03 electron. In our tests such counts followed large changes of a gradient, but not always those of about 10%.", "The remaining notes are on the crystal's structure and ground state.", "In r²SCAN+rVV10, a gap as narrow as this crystal's is often half the real one, or less."]}, "run_times": {"this_property": ["r²SCAN+rVV10 single point with electric field gradients (10 atoms, 96 k-points): 58 s on 4 vCPUs (Intel Xeon).", "r²SCAN+rVV10 single point (10 atoms, 96 k-points): 88 s on 4 vCPUs (Intel Xeon).", "Together these used 9.7 vCPU-minutes."]}}